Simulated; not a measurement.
{"formula": "SrLa4ON4", "space_group": "I4/m", "property": "lattice thermal conductivity", "of": {"temperature_K": 300}, "method": {"name": "harmonic phonons by finite displacements in r²SCAN", "program": "Our DFT code for the forces and phonopy 4.13 for the interpolation, with our own scripts for the force constants and sums", "known_error": "In our tests of r²SCAN, 11 of 136 crystals with a measured structure had an imaginary mode, and in 7 crystals whose lowest mode was at 20i to 73i cm⁻¹, VASP's lay within 9 cm⁻¹ of it."}, "caution": "Some of these results are doubtful; see the notes after them.", "structure": {"cell": {"a": 8.378, "c": 5.26}, "sites": [["Sr", "2a", 0, 0, 0], ["La", "8h", 0.1967, 0.3998, 0], ["O", "2b", 0, 0, 0.5], ["N", "8h", 0.1035, 0.6848, 0]], "relaxed_in": "r²SCAN", "starting_structure": "a calculated one, made by putting other elements into a structure from the Materials Project or the Crystallography Open Database and relaxing it with the learned potential PET-OMat"}, "values": {"conductivity_W_per_m_K": null}, "ground_state": {"method": "r²SCAN", "program": "our DFT code", "energy_above_hull_meV_per_atom": 20, "magnetic_order": "none"}, "notes_on_the_results": {"notes": ["No conductivity was calculated, since the Boltzmann equation needs every phonon to be real.", "There are imaginary modes at 1 of the 4 wavevectors that were calculated. The lowest calculated mode is 65i cm⁻¹ at Γ. It has 81% of its kinetic energy on N and 12% on La, and moves the atoms mostly along c. N moves furthest. So the crystal would distort at 0 K, unless zero-point motion prevents it. Heat can make such a structure stable, which harmonic phonons can't show.", "The remaining notes are on the crystal's structure and ground state.", "At its size, the gap in r²SCAN is typically 20 to 40% too narrow, by our tests, and can be under half the real one."]}, "run_times": {"this_property": ["Our DFT code, r²SCAN single point (10 atoms, 360 k-points): 24 s on 4 vCPUs (AMD EPYC).", "Our DFT code, r²SCAN single point, 45 runs: from 15 s (10 atoms, 360 k-points) to 42 s (20 atoms, 180 k-points) on 16 vCPUs (AMD EPYC), summing to 22 min.", "Our DFT code, r²SCAN DFPT permittivity and Born charges with their ground state (10 atoms, 160 k-points, further k-points of its own for the field's response): 52 s on 16 vCPUs (AMD EPYC).", "phonopy, phonon spectrum and thermal properties from given force constants (10 atoms): 5 s on 4 vCPUs (AMD EPYC).", "phonopy, phonon density of states from given force constants (10 atoms): 3 s on 4 vCPUs (AMD EPYC).", "Together these used 6.2 vCPU-hours."]}}